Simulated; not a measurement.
{"formula": "Ba2Au5Ge", "space_group": "Imm2", "property": "Mössbauer parameters", "of": {"nucleus": "197Au"}, "method": {"name": "r²SCAN", "program": "dft", "known_error": "Those of linear gold(I) were 11 to 38% too small, and those of square-planar gold(III) up to 1.9 mm/s off, most of all where the measured one is near zero."}, "notes": ["Spin–orbit coupling is left out, which can move the gradients at and beside Au. In our tests it moved some heavy elements' by next to nothing, and Bi's in Bi₂Se₃ by over half.", "The line was fitted to shifts from −1.47 to +2.45 mm/s, so one outside that range may be further off."], "values": {"sites": {"Au1": {"isomer_shift_mm_per_s": null, "quadrupole_splitting_mm_per_s": 2.43, "Vzz_1e21_V_per_m2": 22.1, "asymmetry": 0.47, "Vzz_axis": "along a"}, "Au2": {"isomer_shift_mm_per_s": null, "quadrupole_splitting_mm_per_s": -4.13, "Vzz_1e21_V_per_m2": -37.5, "asymmetry": 0.48, "Vzz_axis": "towards a neighbouring Ge"}}}, "structure": {"cell": {"a": 6.565, "b": 6.945, "c": 9.641}, "sites": [["Ba", "2a", 0, 0, 0], ["Ba", "2a", 0, 0, 0.4402], ["Au", "2b", 0, 0.5, 0.5898], ["Au", "8e", 0.2203, 0.216, 0.7208], ["Ge", "2b", 0, 0.5, 0.3229]], "relaxed_in": "r²SCAN", "starting_structure": "a calculated one from the Alexandria database"}, "ground_state": {"method": "r²SCAN", "program": "dft", "energy_above_hull_meV_per_atom": 80, "magnetic_order": "none"}, "notes_on_the_results": {"notes": ["The parameters are for atoms at rest. Velocities are for the γ ray of 77.3 keV. The splitting has the sign of eQVzz, for the ground level's tabulated quadrupole moment Q of +547 mb (Stone, IAEA, INDC(NDS)-0833, 2021). A site's number counts its element's sites in the structure's order.", "At Au1 the isomer shift comes out as +2.80 mm/s.", "At Au2 the isomer shift comes out as +5.18 mm/s.", "By Löwdin's projections in the DFT code, Au1's d orbitals hold 9.65 electrons, and dxy + dx²−y² − (dxz + dyz)/2 − dz² is −0.01, with z along the axis of Vzz; Au2's d orbitals hold 9.70 electrons, and dxy + dx²−y² − (dxz + dyz)/2 − dz² is +0.08, with z along the axis of Vzz. These counts move charge from anions to cations, so they compare only between sites with like neighbours, and to about 0.03 electron. A positive imbalance makes Vzz more positive, but uneven p orbitals, which aren't counted, often outweigh it.", "The isomer shift is against a source in Pt, from the density at the nucleus by a straight line that is fitted to the measured shifts of 12 sites. It misses those by nearly a fifth of their range, so the shift isn't given as a value."]}, "run_times": {"this_property": ["r²SCAN single point with electric field gradients (8 atoms, 1,728 k-points): 5.0 min on 4 vCPUs (Intel Xeon).", "r²SCAN single point with electric field gradients on a coarser k-mesh as a check (8 atoms, 10×10×10 k-mesh): 65 s on 4 vCPUs (Intel Xeon).", "r²SCAN single point (8 atoms, 432 k-points): 74 s on 4 vCPUs (Intel Xeon).", "Together these used 29 vCPU-minutes."]}}